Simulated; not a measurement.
{"formula": "FeRhIr6", "space_group": "P4/mmm", "property": "orbital make-up of the electronic states", "method": {"name": "r²SCAN, with Löwdin's projections of the states", "program": "our DFT code", "known_error": "In our tests on 61 crystals, our DFT code and VASP agreed within 0.05 eV on a centre and 1 point on a share nine times in ten, but another choice of orbitals often changes a share by 10 to 60% of itself, and typically moves a centre by 0.1 eV, or by 0.3 for an early metal's d and 0.7 for a metal's p."}, "notes": ["Our DFT code projects the states on free atoms' orbitals, made orthogonal by Löwdin's method, and our own script averages over energy, so counts and shares are approximate.", "A shell's centre is the mean energy of the middle 80% of its filled states, over all its element's atoms, and its marks are the means around their 10% and 90% points. Its count includes its share of the bonds, so a formally empty shell has one too.", "Energies are from the Fermi level, and states are counted down to −12 eV. A shell may have gaps between its marks, so its centre is a mean and needn't be a level. Weight in a distant band can pull a mark far out, and the centre too.", "Densities of states are of both spins, and are converged to about 5%, except beside narrow peaks and in dips. Those at the Fermi level are averaged over about 0.1 eV, so beside a steep edge they take in its tail.", "The rest of the states lies in shells that aren't named, such as most elements' outer s, or in no orbital, as between the atoms. Most metals' empty p shells aren't projected on, so their neighbours' counts and shares take in part of that weight.", "These states are calculated without spin–orbit coupling, which would split Ir 5d.", "The remaining notes are on the crystal's structure and ground state.", "r²SCAN puts the magnetic metals Cr, Fe and Co too low in energy beside many of their compounds, so one that has been made can seem unstable, most of all where that element is among its competing phases.", "r²SCAN can give a metal moments that are too large, or that the real one lacks, and can choose the wrong order."], "values": {"filled_shells": {"Fe 3d": {"electrons_per_atom": 6.5, "centre_eV": -3.54, "lower_mark_eV": -5.9, "upper_mark_eV": -1.0}, "Rh 4d": {"electrons_per_atom": 8.1, "centre_eV": -3.65, "lower_mark_eV": -6.6, "upper_mark_eV": -1.0}, "Ir 5d": {"electrons_per_atom": 7.9, "centre_eV": -3.68, "lower_mark_eV": -6.5, "upper_mark_eV": -0.8}}, "states_at_the_fermi_level_per_eV_per_atom": 0.84, "mean_states_per_eV_per_atom_in_ranges_from_the_fermi_level": {"−1.5 to 0 eV": 1.03, "−0.3 to 0 eV": 0.9, "0 to 0.3 eV": 0.93, "0 to 1.5 eV": 1.02}, "shares_at_the_fermi_level_percent": {"Ir 5d": 71, "Rh 4d": 15, "Fe 3d": 8, "the rest": 6}, "states_at_the_fermi_level_per_eV_per_atom_of_its_element": {"Fe 3d": 0.52, "Rh 4d": 0.98, "Ir 5d": 0.79}}, "structure": {"cell": {"a": 3.819, "c": 7.64}, "sites": [["Fe", "1a", 0, 0, 0], ["Rh", "1b", 0, 0, 0.5], ["Ir", "1c", 0.5, 0.5, 0], ["Ir", "1d", 0.5, 0.5, 0.5], ["Ir", "4i", 0, 0.5, 0.2488]], "relaxed_in": "r²SCAN", "starting_structure": "a calculated one from the Alexandria database"}, "ground_state": {"method": "r²SCAN", "program": "our DFT code", "energy_above_hull_meV_per_atom": 25, "magnetic_order": "antiferromagnetic"}, "notes_on_the_results": {"notes": ["Within 1.5 eV of the Fermi level the density of states, per eV and atom and averaged over about 0.1 eV, is highest (1.34) at +1.30 eV. Within 1.5 eV of the Fermi level it is lowest (0.75) at +0.70 eV."]}, "run_times": {"this_property": ["Our DFT code, r²SCAN single point with density of states (16 atoms, 225 k-points, 1,377-point k-mesh for the density of states, spin-polarised): 72 s on 16 vCPUs (AMD EPYC)."]}}